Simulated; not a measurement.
{"material": "PdSi on BP(001)", "family": "semiconductors under one contact", "design": {"semiconductor": "BP", "face": "(001)", "contact": "PdSi"}, "name": "PdSi on BP(001)", "semiconductor": "BP", "semiconductor_face": "(001)", "contact": "PdSi", "contact_structure": "MnP type", "contact_space_group": "Pnma", "spin": "none, so any magnetic order is left out", "terminating_element": null, "segregated_element": null, "method": "Periodic cells of alternating semiconductor and contact, each with two interfaces and its own orientation of the contact, which takes the strain. The learned potential PET-MAD chose each cell's endings and arrangement. Our DFT code then relaxed all but the semiconductor's middle in r²SCAN (PAW, 480 eV). A barrier joins r²SCAN's Fermi level to the bulk's HSE06 band edges through the electrostatic potential in that middle, with spin–orbit coupling in the valence edge. It and the interface energy are means of the cell's two interfaces. The interface energy is against the bulk semiconductor and the strained contact, whose strain energy is the learned potential's, at the chemical potentials given, and against the pure element for any added atoms. A relaxation has settled once its forces are under 0.12 eV/Å and the next step promises under 0.03 eV, or once they are under 0.35 eV/Å and two steps have gained under 0.03 eV.", "check_against_measurements": {"summary": "The calculated electron barriers were compared with 84 published values, for cleanly laid metals and a few silicides on 16 semiconductors, and their difference between two semiconductors under one contact was 0.42 eV off (root mean square), or 0.38 eV without two partly finished cases. Diamond, SiC, GaN and ZnO were then set aside, as their barriers had been 0.6 to 1.2 eV off in separate checks of changing the contact, and on the other eleven it was 0.30 eV off, against 0.58 eV for predicting none, with barriers that were 0.16 eV too low on average, and nearly 0.4 eV on ZnS, ZnTe and CdTe. The difference between two contacts on one III–V crystal was worse than predicting none, and so was that between two nitrides or other such compounds on Si or Ge. On Ge, counting a later comparison, six of the seven contacts that were calculated under 0.35 eV measure 0.49 to 0.60. The ordered alloys, InAs, GaSb, AlSb, AlP, BP, BAs, BeTe, CdSe, the polar faces of CdS, compound contacts on any of these but Si and Ge, hole barriers, interface energies and the effect of changing the face are unchecked.", "properties": {"electron barrier": {"bar": "missed, with an error in a change of 0.42 eV, against a bar of 0.40 and 1.50 for predicting no change, once two partly finished cases are counted", "least_change_taken_as_resolved": "0.45 eV"}}, "failed": {"a barrier's change between two contacts on one III–V crystal": "an error in a change of 0.22 eV, against a bar of 0.40 and 0.17 for predicting no change", "a barrier's change between two nitrides or other such compounds on Si or Ge": "an error in a change of 0.36 eV, against a bar of 0.40 and 0.26 for predicting no change"}}, "notes": ["with one cell, the barrier is that of the arrangement found, and another search could give a different one", "every interface is clean and at 0 K; the search lets the outer 3 to 4 Å of each crystal mix, which for a reactive metal can take up most or all of the contact, as that may be only 11 Å thick", "the search is short and can miss the lowest arrangement, and the barriers have no image lowering or band bending", "the k-mesh is shifted to leave out the zone's centre, so states at a band's very edge aren't sampled; a negative barrier means that the Fermi level lies in the band, and its size is rough", "VASP supplied the band edges' small steps from the k-mesh to the true extrema, and the spin–orbit shift"], "caution": "Some of these results are doubtful; see the notes after them.", "electron_barrier_eV": 1.16, "hole_barrier_eV": 0.79, "hse06_band_gap_eV": 1.95, "interface_energy_J_per_m2": 0.99, "values_are": "means over the cells", "cells_without_a_result": 0, "barrier_standard_error_eV": 0.14, "barrier_standard_error_is": "from the 0.14 eV by which such a contact's cells usually scatter", "chemical_potentials_against_the_elements_eV": {"B": -0.48, "P": -0.48, "Pd": -0.51, "Si": -0.51}, "cells": [{"contact_face": "(110)", "contact_strains_percent": [4.6, -2.3], "area_angstrom2": 41.1, "formula": "B40P44Pd20Si17", "electron_barrier_eV": 1.16, "hole_barrier_eV": 0.79, "interface_energy_J_per_m2": 0.99, "rough_electron_barriers_at_the_semiconductors_upper_and_lower_faces_from_the_field_in_its_middle_eV": [1.22, 1.09], "k_mesh": [4, 4, 1], "largest_force_eV_per_angstrom": 0.049, "relaxation_settled": true, "thickest_mixed_layer_angstrom": 0.0, "contact_atoms": 37, "contact_atoms_over_3.6_angstrom_from_the_semiconductors": 26, "structure_from_the_learned_potential": {"lattice_angstrom": [[6.409, 0.0, 0.0], [0.0, 6.409, 0.0], [1.773, -0.293, 38.128]], "species": ["Si", "Si", "Pd", "Pd", "Si", "Si", "Pd", "Pd", "Si", "Pd", "P", "P", "P", "P", "B", "B", "B", "B", "P", "P", "P", "P", "B", "B", "B", "B", "P", "P", "P", "P", "B", "B", "B", "B", "P", "P", "P", "P", "B", "B", "B", "B", "P", "P", "P", "P", "B", "B", "B", "B", "P", "P", "P", "P", "B", "B", "B", "B", "P", "P", "P", "P", "B", "B", "B", "B", "P", "P", "P", "P", "B", "B", "B", "B", "P", "P", "P", "P", "B", "B", "B", "B", "P", "P", "P", "P", "B", "B", "B", "B", "P", "P", "P", "P", "Si", "Pd", "Pd", "Pd", "Si", "Pd", "Pd", "Si", "Si", "Pd", "Pd", "Si", "Si", "Pd", "Pd", "Si", "Si", "Pd", "Pd", "Si", "Si", "Pd", "Pd", "Si", "Si", "Pd", "Pd"], "cartesian_positions_angstrom": [[3.64, 3.884, -17.095], [4.458, 1.335, -16.638], [5.298, 5.46, -16.28], [2.066, 2.179, -16.224], [1.217, 6.286, -15.649], [0.496, 3.82, -15.233], [2.726, 4.563, -14.826], [6.048, 1.526, -14.808], [3.698, 2.245, -14.408], [5.167, 4.021, -13.743], [3.19, 5.263, -12.54], [6.404, 1.115, -12.491], [3.23, 1.135, -12.441], [0.023, 5.293, -12.329], [1.603, 1.51, -11.392], [1.637, 4.897, -11.35], [4.822, 1.492, -11.338], [4.8, 4.902, -11.32], [1.616, 3.198, -10.337], [4.805, 3.198, -10.314], [1.62, 0.007, -10.116], [4.789, 6.41, -10.091], [0.008, 3.205, -9.155], [3.206, 3.197, -9.142], [0.005, 6.409, -9.018], [3.201, 0.01, -8.992], [0.005, 1.629, -7.947], [0.008, 4.78, -7.948], [3.202, 4.78, -7.941], [3.202, 1.633, -7.93], [4.81, 4.788, -6.811], [4.812, 1.624, -6.807], [1.603, 4.787, -6.804], [1.6, 1.624, -6.8], [1.602, 0.0, -5.683], [1.602, 3.206, -5.655], [4.809, 0.0, -5.687], [4.81, 3.206, -5.658], [3.206, 3.205, -4.528], [3.206, 0.0, -4.543], [6.41, 3.206, -4.526], [6.409, 0.0, -4.542], [3.205, 4.807, -3.399], [3.205, 1.602, -3.399], [6.409, 4.807, -3.399], [6.409, 1.602, -3.399], [4.807, 1.602, -2.266], [4.807, 4.807, -2.266], [1.602, 1.602, -2.266], [1.602, 4.807, -2.266], [4.807, 3.205, -1.133], [4.807, 0.0, -1.133], [1.602, 3.205, -1.133], [1.602, 0.0, -1.133], [0.0, 0.0, 0.0], [0.0, 3.205, 0.0], [3.205, 0.0, 0.0], [3.205, 3.205, 0.0], [0.0, 1.602, 1.133], [0.0, 4.807, 1.133], [3.205, 1.602, 1.133], [3.205, 4.807, 1.133], [1.602, 4.807, 2.266], [1.602, 1.602, 2.266], [4.807, 4.807, 2.266], [4.807, 1.602, 2.266], [1.602, 0.0, 3.399], [1.602, 3.205, 3.399], [4.807, 0.0, 3.399], [4.807, 3.205, 3.399], [3.203, 3.205, 4.537], [3.206, -0.001, 4.535], [0.002, 3.206, 4.534], [-0.001, -0.001, 4.531], [3.202, 4.808, 5.676], [3.203, 1.599, 5.672], [-0.004, 4.809, 5.67], [0.003, 1.6, 5.665], [4.815, 1.6, 6.793], [1.594, 4.814, 6.807], [1.599, 1.595, 6.808], [4.805, 4.806, 6.814], [1.594, 3.207, 7.922], [4.809, 0.012, 7.936], [4.812, 3.188, 7.943], [1.595, 6.404, 7.97], [3.182, 3.196, 9.05], [0.02, 3.199, 9.087], [3.233, 0.022, 9.089], [6.376, 6.396, 9.111], [3.264, 4.792, 10.144], [0.016, 1.601, 10.234], [3.086, 1.626, 10.234], [6.404, 4.779, 10.245], [4.751, 2.043, 11.724], [1.76, 4.982, 11.785], [4.728, 4.472, 11.952], [1.489, 1.355, 12.005], [6.225, 6.199, 12.902], [3.898, 0.443, 13.386], [0.516, 3.594, 13.676], [3.032, 4.434, 13.828], [2.213, 2.03, 14.266], [1.423, 6.094, 14.798], [4.524, 2.806, 14.91], [5.426, 0.506, 15.29], [6.201, 4.438, 15.767], [3.822, 5.255, 16.178], [0.638, 2.068, 16.227], [3.0, 2.854, 16.761], [2.192, 0.381, 17.155], [4.612, 1.185, 17.647], [1.397, 4.423, 17.687], [5.39, 5.218, 18.148], [6.229, 2.742, 18.62], [3.825, 3.526, 19.115], [0.621, 0.37, 19.093], [3.014, 1.171, 19.573], [2.223, 5.12, 20.036], [4.597, 5.914, 20.508], [1.384, 2.722, 20.559]]}, "structure_relaxed_in_r2scan": {"lattice_angstrom": [[6.409, 0.0, 0.0], [0.0, 6.409, 0.0], [1.718, -0.253, 38.216]], "species": ["Si", "Si", "Pd", "Pd", "Si", "Si", "Pd", "Pd", "Si", "Pd", "P", "P", "P", "P", "B", "B", "B", "B", "P", "P", "P", "P", "B", "B", "B", "B", "P", "P", "P", "P", "B", "B", "B", "B", "P", "P", "P", "P", "B", "B", "B", "B", "P", "P", "P", "P", "B", "B", "B", "B", "P", "P", "P", "P", "B", "B", "B", "B", "P", "P", "P", "P", "B", "B", "B", "B", "P", "P", "P", "P", "B", "B", "B", "B", "P", "P", "P", "P", "B", "B", "B", "B", "P", "P", "P", "P", "B", "B", "B", "B", "P", "P", "P", "P", "Si", "Pd", "Pd", "Pd", "Si", "Pd", "Pd", "Si", "Si", "Pd", "Pd", "Si", "Si", "Pd", "Pd", "Si", "Si", "Pd", "Pd", "Si", "Si", "Pd", "Pd", "Si", "Si", "Pd", "Pd"], "cartesian_positions_angstrom": [[3.664, 3.814, -17.133], [4.515, 1.245, -16.703], [5.351, 5.39, -16.385], [2.122, 2.095, -16.254], [1.24, 6.205, -15.702], [0.541, 3.731, -15.335], [2.751, 4.512, -14.85], [6.066, 1.434, -14.866], [3.757, 2.19, -14.462], [5.25, 3.945, -13.826], [3.186, 5.248, -12.55], [6.399, 1.123, -12.502], [3.235, 1.152, -12.448], [-0.012, 5.273, -12.356], [1.597, 1.527, -11.406], [1.617, 4.911, -11.361], [4.819, 1.509, -11.348], [4.77, 4.916, -11.318], [1.607, 3.212, -10.338], [4.792, 3.208, -10.308], [1.613, 0.018, -10.136], [4.783, 6.424, -10.094], [0.001, 3.213, -9.16], [3.195, 3.204, -9.145], [0.002, 6.421, -9.027], [3.191, 0.021, -8.999], [-0.001, 1.637, -7.952], [0.003, 4.789, -7.955], [3.196, 4.788, -7.947], [3.193, 1.64, -7.932], [4.805, 4.793, -6.816], [4.805, 1.63, -6.811], [1.599, 4.792, -6.808], [1.594, 1.63, -6.802], [1.598, 0.004, -5.684], [1.597, 3.21, -5.655], [4.806, 0.004, -5.689], [4.807, 3.21, -5.661], [3.204, 3.207, -4.53], [3.203, 0.001, -4.545], [6.406, 3.207, -4.526], [6.407, 0.001, -4.543], [3.205, 4.807, -3.399], [3.205, 1.602, -3.399], [6.409, 4.807, -3.399], [6.409, 1.602, -3.399], [4.807, 1.602, -2.266], [4.807, 4.807, -2.266], [1.602, 1.602, -2.266], [1.602, 4.807, -2.266], [4.807, 3.205, -1.133], [4.807, 0.0, -1.133], [1.602, 3.205, -1.133], [1.602, 0.0, -1.133], [0.0, 0.0, 0.0], [0.0, 3.205, 0.0], [3.205, 0.0, 0.0], [3.205, 3.205, 0.0], [0.0, 1.602, 1.133], [0.0, 4.807, 1.133], [3.205, 1.602, 1.133], [3.205, 4.807, 1.133], [1.602, 4.807, 2.266], [1.602, 1.602, 2.266], [4.807, 4.807, 2.266], [4.807, 1.602, 2.266], [1.602, 0.0, 3.399], [1.602, 3.205, 3.399], [4.807, 0.0, 3.399], [4.807, 3.205, 3.399], [3.202, 3.204, 4.54], [3.205, -0.001, 4.539], [0.002, 3.207, 4.535], [-0.002, 0.002, 4.53], [3.201, 4.807, 5.682], [3.203, 1.6, 5.678], [-0.007, 4.814, 5.67], [0.003, 1.601, 5.665], [4.818, 1.602, 6.797], [1.586, 4.82, 6.81], [1.594, 1.598, 6.814], [4.808, 4.806, 6.817], [1.582, 3.215, 7.926], [4.817, 0.013, 7.941], [4.816, 3.188, 7.946], [1.592, 6.411, 7.978], [3.176, 3.219, 9.034], [0.012, 3.188, 9.11], [3.234, 0.038, 9.086], [6.377, 6.392, 9.132], [3.275, 4.811, 10.13], [0.015, 1.588, 10.265], [3.094, 1.662, 10.2], [6.4, 4.772, 10.256], [4.71, 2.072, 11.701], [1.784, 4.899, 11.789], [4.712, 4.502, 11.964], [1.544, 1.304, 11.968], [6.252, 6.153, 12.942], [3.95, 0.49, 13.378], [0.488, 3.585, 13.662], [3.063, 4.474, 13.85], [2.23, 2.037, 14.21], [1.481, 6.103, 14.839], [4.531, 2.816, 14.9], [5.454, 0.505, 15.309], [6.225, 4.436, 15.735], [3.862, 5.222, 16.256], [0.655, 2.098, 16.227], [3.012, 2.842, 16.75], [2.186, 0.366, 17.14], [4.615, 1.18, 17.676], [1.388, 4.418, 17.712], [5.398, 5.242, 18.207], [6.265, 2.701, 18.599], [3.854, 3.525, 19.08], [0.654, 0.343, 19.14], [3.054, 1.176, 19.62], [2.221, 5.063, 20.039], [4.578, 5.881, 20.549], [1.4, 2.699, 20.564]]}}], "notes_on_the_results": {"notes": ["in cell 1 the two interfaces together are rich in the semiconductor's anions, as the search could choose among a face's endings and add atoms; a real contact with fewer to draw on could have another barrier", "the chemical potentials given are in the middle of the range that the two crystals allow; the search could add or remove atoms at those, as if from a reservoir, and the interface energy includes what that gained; had the two crystals been their only source, with pure elements left over, the same cells would give about 1.7 J/m², or less if those elements reacted in turn"]}, "run_times": ["structure search with the learned potential PET-MAD (121 atoms): 692 s on 16 vCPUs (AMD EPYC).", "r²SCAN relaxation in our DFT code (121 atoms): 88 s on 16 vCPUs (AMD EPYC).", "r²SCAN single point in our DFT code (121 atoms): 181 s on 16 vCPUs (AMD EPYC)."]}